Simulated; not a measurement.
{"formula": "Ba7SnBi2O2", "space_group": "I4/mmm", "property": "surface energy and work function", "of": {"face": "(1 0 3)", "termination": "half a plane of Sn, with Ba at 0.45 Å beneath it as cut"}, "method": {"name": "r²SCAN+rVV10 on a slab", "program": "dft", "known_error": "In our r²SCAN tests, work functions were 0.2 eV too low on average and up to 0.7 (37 faces of 16 crystals), and five elements' mean surface energies within 21% of measurement; compounds' are untested."}, "notes": ["The surface stress is rough: in our test on one face of a metal, it went from 0.8 to 1.9 N/m with the mesh and the thickness.", "The cut leaves half of one plane on each side, and a face that ends in a whole plane can have very different values.", "The slab is bare and stoichiometric. A learned potential (PET-OMat) chose its cut and starting positions, from which r²SCAN+rVV10 relaxed it, with its middle held. A reconstruction may have been missed, and no other thickness was tried.", "The values leave out spin–orbit coupling.", "The remaining notes are on the crystal's structure and ground state.", "Without spin–orbit coupling, the gap in r²SCAN+rVV10 of a compound of Pb, Bi or Po can be far wider than the real one, as it is in PbTe and Bi₂Te₃."], "structure": {"cell": {"a": 5.357, "c": 29.175}, "sites": [["Ba", "2a", 0, 0, 0], ["Ba", "4e", 0, 0, 0.1987], ["Ba", "8g", 0, 0.5, 0.0937], ["Sn", "2b", 0, 0, 0.5], ["Bi", "4e", 0, 0, 0.3204], ["O", "4e", 0, 0, 0.0955]], "relaxed_in": "r²SCAN+rVV10", "starting_structure": "a calculated one from the Alexandria database", "slab": {"atoms": 72, "thickness_A": 14.1, "surface_cell": {"a": 10.71, "b": 16.87, "gamma": 99.1}}}, "values": {"surface_energy_J_per_m2": 0.73, "work_function_eV": 2.17, "tensile_surface_stress_averaged_over_directions_N_per_m": 0.2, "outer_atoms_move_out_from_slab_middle_A": {"Sn": -0.48}}, "ground_state": {"method": "r²SCAN+rVV10", "program": "dft", "energy_above_hull_meV_per_atom": 6, "magnetic_order": "none"}, "notes_on_the_results": {"notes": ["The cut breaks 6.7 Ba–Bi (3.67 to 3.83 Å), 6.7 Ba–Sn (3.79 to 3.83 Å) and 4.5 Ba–O (2.68 to 3.01 Å) bonds per nm², for the two new faces together.", "Another cut of this face gives 0.77 J/m², as the mean of its two sides."]}, "run_times": {"this_property": ["The learned potential PET-OMat, first guess at the structure, which DFT may not use (12 atoms): 10 s on 4 vCPUs (AMD EPYC).", "The learned potential PET-OMat, screening and relaxations of candidate slabs, 3 runs (at most 112 atoms): from 94 s (1 face) to 5.5 min (14 faces) on 16 vCPUs, summing to 9.5 min.", "r²SCAN+rVV10 relaxation in a fixed cell, 6 runs (cell with vacuum): from 8 s (12 atoms, 49 k-points, 5 steps) to 3.6 min (72 atoms, 12 k-points, 8 steps) on 16 vCPUs (AMD EPYC), summing to 12 min.", "r²SCAN+rVV10 single point, 12 runs: from 9 s (12 atoms, 121 k-points, cell with vacuum) to 3.3 min (72 atoms, 24 k-points, cell with vacuum) on 16 vCPUs (AMD EPYC), summing to 16 min.", "r²SCAN+rVV10 single point with band energies, 2 runs (cell with vacuum): 21 s (12 atoms, 121 k-points, bands at 17 k-points) and 7.0 min (48 atoms, 24 k-points, bands at 14 k-points) on 16 vCPUs (Intel Xeon).", "Together these used 12 vCPU-hours.", "These runs were for 6 cuts of its faces together."]}}